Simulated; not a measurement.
{"formula": "MgHfO3", "space_group": "R3c", "property": "quasiparticle band gap", "method": {"name": "G₀W₀ from r²SCAN, without phonons or spin–orbit coupling, but for the values that name the coupling", "program": "dft", "known_error": "In our tests on 47 oxides of early transition metals, G₀W₀ from r²SCAN was nearly always too wide: by 0.3 eV on average against ten band gaps, and by 1.2 against 37 edges of absorption. With Ti, V or Cr that is probably partly because our basis is incomplete."}, "notes": ["For the gap with spin–orbit coupling, each band edge is moved as the coupling moves it in r²SCAN.", "Excitons absorb light below this gap: by some tens of meV in a covalent semiconductor, by up to several tenths of an eV in an oxide, and by 1 to 4 eV where molecular ions or separate groups, such as NO₂⁻ or VO₄³⁻, hold them.", "The DFT code gives the quasiparticle levels, and our own scripts extrapolate them in plane waves and k-points and interpolate them onto a denser mesh of k-points.", "Coordinates of k are in the reciprocal axes of the conventional cell."], "structure": {"cell": {"a": 5.262, "c": 14.206}, "sites": [["Mg", "6a", 0, 0, 0], ["Hf", "6a", 0, 0, 0.2106], ["O", "18b", 0.0345, 0.3618, 0.2739]], "relaxed_in": "r²SCAN", "starting_structure": "a calculated one, made by putting other elements into a structure from the Materials Project or the Crystallography Open Database and relaxing it with the learned potential PET-OMat"}, "values": {"band_gap_eV": 7.67, "gap_type": "indirect, but nearly direct", "valence_top_at": "near k = (0, 0.04, 0.48)", "conduction_bottom_at": "Γ", "least_direct_gap_eV": 7.69, "least_direct_gap_at": "Γ", "numerical_error_eV": 0.07, "quasiparticle_weight_at_valence_top": 0.79, "quasiparticle_weight_at_conduction_bottom": 0.84, "gap_between_the_same_states_in_r²SCAN_eV": 5.91, "gap_between_the_same_states_with_bare_exchange_eV": 15.6, "band_gap_with_spin_orbit_eV": 7.65, "gap_type_with_spin_orbit": "direct", "valence_top_with_spin_orbit_at": "Γ", "least_direct_gap_with_spin_orbit_eV": 7.65}, "ground_state": {"method": "r²SCAN", "program": "dft", "energy_above_hull_meV_per_atom": 32, "band_gap_eV": 5.91, "band_gap_with_spin_orbit_eV": 5.84, "magnetic_order": "none"}, "notes_on_the_results": {"notes": ["At their nearest, the two edges' k-points lie 0.22 Å⁻¹ apart.", "On 64 k-points, with the screening and the empty bands cut off at 100 eV, G₀W₀'s gap is an unconverged 7.17 eV. Extrapolating the mesh, from 27 and 64 points, changes that by 0.00 eV. Extrapolating the basis, by runs with harder PAW files and cutoffs of up to 400 eV on a coarser mesh, and by a remainder that is fitted to higher cutoffs in small cells, changes it by +0.51 eV. An edge lies between the mesh's points, where the correction is interpolated. The numerical error is about ±0.07 eV, mostly from the basis.", "Leaving out phonons usually makes so wide a gap wider than the real one, but G₀W₀ itself can fall short here, and the two errors then partly cancel: against measured gaps with the phonons' narrowing removed, G₀W₀ from r²SCAN was 0.3 eV too narrow in MgO and 0.9 in LiF."]}, "run_times": {"this_property": ["G₀W₀@r²SCAN quasiparticle energies with their ground state, 5 runs (10 atoms): from 4 s (4 k-points, 312 bands, 100 eV screening cutoff) to 29 s (4×4×4 k-mesh, 312 bands, 100 eV screening cutoff) on 4 vCPUs (AMD EPYC), summing to 61 s.", "G₀W₀@r²SCAN quasiparticle energies with their ground state (10 atoms, 4 k-points, 2,117 bands, 400 eV screening cutoff): 16 s on 16 vCPUs (AMD EPYC).", "r²SCAN single point with band energies, 2 runs (10 atoms, 108 k-points): 4 s (bands at 12 k-points) and 5 s (bands at 3 k-points) on 4 vCPUs.", "r²SCAN+SOC single point with band energies (10 atoms, 108 k-points, with a search for the band edges over many further k-points): 26 s on 4 vCPUs (Intel Xeon 6975P-C).", "Together these used 11 vCPU-minutes."]}}